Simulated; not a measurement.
{"formula": "Ni2IrSn4", "space_group": "R-3m", "property": "plasma frequency and Fermi velocity", "method": {"name": "r²SCAN", "program": "The DFT code and BoltzTraP2 26.3.1", "known_error": "In our tests on 28 metals, its plasma frequencies missed the measured ones by 13% in the median and were mostly too high, most of all in the magnets Fe and FeSn, at 1.7 and 2.6 times the measured."}, "notes": ["BoltzTraP2 interpolated the bands from 198 irreducible k-points. The sums over the Fermi surface are at 300 K, without spin–orbit coupling. The plasma frequency is Drude's, unscreened. All electrons are taken to have one mean free path λ, which isn't calculated. Correlations that make electrons heavier are left out."], "values": {"plasma_frequency_eV": 5.68, "rms_fermi_velocity_1e5_m_per_s": 7.93, "resistivity_times_mean_free_path_1e-16_ohm_m2": 12.4, "lowest_plasma_frequency_eV": 4.05, "highest_plasma_frequency_eV": 6.34, "resistivity_times_mean_free_path_along_best_axis_1e-16_ohm_m2": 10.1, "resistivity_times_mean_free_path_along_worst_axis_1e-16_ohm_m2": 23.0}, "structure": {"cell": {"a": 4.117, "c": 27.115}, "sites": [["Ir", "3a", 0, 0, 0], ["Ni", "6c", 0, 0, 0.0973], ["Sn", "6c", 0, 0, 0.1998], ["Sn", "6c", 0, 0, 0.3807]], "relaxed_in": "r²SCAN", "starting_structure": "a guess, made by putting other elements into a known structure and scaling its cell"}, "ground_state": {"method": "r²SCAN", "program": "dft", "energy_above_hull_meV_per_atom": 56, "magnetic_order": "none"}, "notes_on_the_results": {"notes": ["The plasma frequency is 6.34 eV in the ab plane and 4.05 along c, with a root mean square of 5.68. On their own k-mesh, these sums have 0.37 states per eV and atom at the Fermi level.", "The resistivity times λ is 10.1 × 10⁻¹⁶ Ω m² in the ab plane and 23.0 along c, with a harmonic mean of 12.4.", "The remaining notes are on the crystal's structure and ground state.", "Another structure of this formula, one from Alexandria in space group C2/m, lies 12 meV per atom below the crystal."]}, "run_times": {"this_property": ["r²SCAN single point with band energies (7 atoms, 432 k-points, bands at 80 k-points): 21 s on 4 vCPUs (Intel Xeon).", "r²SCAN single point with band energies, 2 runs (7 atoms, 432 k-points): 7 s (bands at 198 k-points) and 9 s (bands at 320 k-points) on 16 vCPUs (AMD EPYC).", "BoltzTraP2, band interpolation and Boltzmann transport, 2 runs (7 atoms, 6 bands): 7 s (198 irreducible k-points) and 8 s (80 irreducible k-points) on 4 vCPUs (AMD EPYC).", "Together these used 6.7 vCPU-minutes."]}}